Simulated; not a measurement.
{"fragment": "CH2CHCH2O", "formula": "C3H5O", "face": "Co(0001)", "about": "Part of a network of reactions for the thermal atomic layer deposition of Co on itself. The slab was cut from the crystal at rev-vdW-DF2's lattice (a = 2.478, c = 4.003 Å), and is 6.0 Å thick, with its lowest 50% of atoms held. It's a magnet in rev-vdW-DF2, with up to 1.7 μB on an atom, and the learned potentials that proposed its structures take no spin. In rev-vdW-DF2's tests of this slab with Cl, CO and an adatom, a finer k-mesh than the energies' moved an energy of adsorption by up to 0.02 eV (1.2%), a wider cell (where the site was the same) by 0.01 eV (0.7%), and more held layers by 0.02 eV (0.9%), where the percentages are of those energies' mean size. r²SCAN+rVV10 makes the clean slab a stronger magnet than rev-vdW-DF2 does (1.80 μB an atom against 1.67), and can stand apart on it: counted from CH₄ and H₂, it puts a C atom 0.67 eV higher, against at most 0.13 on the pure metals without spin.", "method": "Plane-wave PAW DFT. rev-vdW-DF2 made the structures and vibrations, from starts that learned potentials proposed, and r²SCAN+rVV10, optB88-vdW and RPBE are single points on those structures. optB88-vdW is close kin to rev-vdW-DF2, so their agreement shows little, and RPBE has no dispersion, so it binds large fragments too weakly. A star marks what is adsorbed. Each fragment is alone in its cell on a clean face, where a film that grows is crowded and rough. Energies are electronic, with no zero-point energy unless they say so. The slab is Co64, with its lowest 32 atoms held, in a cell of 0.85 nm² by 22.5 Å, with a dipole correction. Its k-mesh is 2×2 shifted for structures and 3×3 shifted for energies, which are extrapolated from a Gaussian smearing of 0.2 eV. Each energy had a search for lower electronic states. rev-vdW-DF2's also tested for a magnet, and the other methods have spin only where it found one. Free molecules and solids were relaxed in rev-vdW-DF2 too, in cells and meshes of their own, and each method has one cutoff for them and the slab. Atoms count as bonded within 1.22 times the sum of their covalent radii plus 0.1 Å, and hollows of different stacking aren't told apart. Wavenumbers are with the slab held still, so by the reduced mass the stretch of a bond to one of its atoms is too low, by up to about half where that atom is much the lighter.", "search": "The learned potential PET-MAD relaxed 112 starts, which were made by docking it at random sites. It then tried 64 changes to the lowest. Another learned potential relaxed 144 more starts. DFT relaxed 5 of the proposed structures.", "known_errors": ["Against 9 binding energies of H, O and small molecules on Ru, Rh and Ir, derived from measurements, the mean absolute error was 0.33 eV (29% of the mean size) in rev-vdW-DF2, 0.49 (43%) in r²SCAN+rVV10, 0.33 (29%) in optB88-vdW and 0.29 (25%) in RPBE. In rev-vdW-DF2, all of them were too strong. RPBE's error is mostly that of NH₃ and two alkanes, which it binds too weakly or not at all. In rev-vdW-DF2, 7 differences between them of over 0.2 eV (0.61 on average) were 25% off, and 100% had the right sign. So rev-vdW-DF2 missed our pass mark (0.2 eV and 25%, with differences under 50% off and 85% right in sign). Trends between faces are barely tested. No measured case had a halogen, a precursor or a large ligand, or was on Mo or a compound.", "A random 75 early fragments were searched again, about three times as hard and from another seed. In rev-vdW-DF2 that found a state over 0.1 eV lower (3% of a mean formation energy) in 6 of them, by at most 0.8 eV. The larger ones among them had had about 50 to 65 starts on PET-MAD, where later ones have 112."], "first_starts_that_became_something_else_on_PET-MAD": {"CH2CHCHO* + H*": 14, "CH2CHCO* + 2 H*": 14, "cyclo[CH(CH2)CH2O]*": 1}, "formation_energy_eV": {"reaction": "3 CH4(g) + H2O(g) → CH2CHCH2O* + 4.5 H2(g)", "rev-vdW-DF2": 2.36, "r²SCAN+rVV10": 2.45, "optB88-vdW": 2.37, "RPBE": 4.13, "range": "1.77 eV, 63% of their mean size (0.09 eV without RPBE)", "signs": "agree"}, "in_rev-vdW-DF2": {"bonded": "C to 3 Co; C to 1 Co; O to 3 Co", "bonds_to_the_slab_Å": {"C1–Co(s)": [2.07, 2.23, 2.36], "C4–Co(s)": [2.02], "O9–Co(s)": [1.96, 1.98, 2.16]}, "own_bonds_Å": {"C1–H2": 1.11, "C1–H3": 1.13, "C1–C4": 1.45, "C4–H5": 1.1, "C4–C6": 1.52, "C6–H7": 1.1, "C6–H8": 1.1, "C6–O9": 1.46}, "bader_charge_e": -0.89, "bader_charges_e": {"C1": -0.29, "H2": 0.02, "H3": 0.02, "C4": -0.13, "H5": 0.03, "C6": 0.46, "H7": 0.02, "H8": 0.03, "O9": -1.06}, "work_function_eV": {"clean": 5.21, "with_it": 4.34}, "d_band_centre_of_the_bonded_atoms_when_clean_eV": -1.39, "moment_of_the_cell_μB": {"clean": 106.89, "with_it": 106.16}, "largest_move_of_a_slab_atom_Å": 0.1, "wavenumbers_cm-1": "117 120 180 281 299 355 386 419 568 701 787 839 890 942 1003 1098 1125 1202 1290 1299 1338 1429 2680 2819 2906 2966 3024", "poses_and_their_eV_above_it_on_the_structures_mesh": [["C to 3 Co; C to 1 Co; O to 3 Co", 0.0], ["C to 3 Co; C to 1 Co; O to 2 Co", 0.02], ["C to 2 Co; C to 1 Co; O to 2 Co", 0.16]], "structure_Å": "C1 0.00 0.00 1.74; H2 -0.91 0.54 2.08; H3 0.92 0.60 1.98; C4 0.07 -1.41 2.10; H5 -0.83 -1.83 2.56; C6 1.37 -2.05 2.54; H7 2.01 -1.33 3.09; H8 1.17 -2.92 3.19; O9 2.16 -2.53 1.41; Co(s) -0.16 -1.25 0.10; Co(s) -1.36 0.89 0.03; Co(s) 1.12 0.90 0.03; Co(s) 1.07 -3.43 0.02; Co(s) 3.61 -3.42 0.09; Co(s) 2.40 -1.22 -0.02"}, "run_times": ["a search for a fragment's poses with the learned potential PET-MAD (73 atoms): 523 s on 16 vCPUs (AMD EPYC).", "relaxations with a learned potential, and not DFT (73 atoms): 28 s on one shared H100.", "rev-vdW-DF2 relaxation of a slab, 6 runs (64 to 73 atoms): 82 to 334 s each on 16 vCPUs (AMD EPYC, Intel Xeon).", "rev-vdW-DF2 single point on a slab, with a search for lower electronic states, 3 runs (64 to 73 atoms): 127 to 294 s each on 16 vCPUs (AMD EPYC, Intel Xeon).", "r²SCAN+rVV10 single point on a slab, with a search for lower electronic states, 2 runs (64 to 73 atoms): 241 to 476 s each on 16 vCPUs (AMD EPYC).", "optB88-vdW single point on a slab, with a search for lower electronic states, 2 runs (64 to 73 atoms): 277 to 429 s each on 16 vCPUs (Intel Xeon).", "RPBE single point on a slab, with a search for lower electronic states, 2 runs (64 to 73 atoms): 124 to 405 s each on 16 vCPUs (AMD EPYC, Intel Xeon).", "rev-vdW-DF2 force constants of an adsorbate by finite differences in the DFT code, 2 runs (73 atoms): 659 to 1,247 s each on 16 vCPUs (AMD EPYC, Intel Xeon)."]}